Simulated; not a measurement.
{"formula": "Na2PdH2", "space_group": "I4/mmm", "property": "orbital make-up of the electronic states", "method": {"name": "r²SCAN, with Löwdin's projections of the states", "program": "our DFT code", "known_error": "In our tests on 61 crystals, our DFT code and VASP agreed within 0.05 eV on a centre and 1 point on a share nine times in ten, but another choice of orbitals often changes a share by 10 to 60% of itself, and typically moves a centre by 0.1 eV, or by 0.3 for an early metal's d and 0.7 for a metal's p."}, "notes": ["Our DFT code projects the states on free atoms' orbitals, made orthogonal by Löwdin's method, and our own script averages over energy, so counts and shares are approximate.", "A shell's centre is the mean energy of the middle 80% of its filled states, over all its element's atoms, and its marks are the means around their 10% and 90% points. Its count includes its share of the bonds, so a formally empty shell has one too.", "Energies are from the Fermi level, and states are counted down to −12 eV. A shell may have gaps between its marks, so its centre is a mean and needn't be a level. Weight in a distant band can pull a mark far out, and the centre too.", "Densities of states are of both spins, and are converged to about 5%, except beside narrow peaks and in dips. Those at the Fermi level are averaged over about 0.1 eV, so beside a steep edge they take in its tail."], "caution": "Some of these results are doubtful; see the notes after them.", "structure": {"cell": {"a": 3.541, "c": 11.252}, "sites": [["Na", "4e", 0, 0, 0.3602], ["Pd", "2a", 0, 0, 0], ["H", "4e", 0, 0, 0.1498]], "relaxed_in": "r²SCAN", "starting_structure": "a calculated one from the Materials Project"}, "values": {"filled_shells": {"Pd 4d": {"electrons_per_atom": 9.6, "centre_eV": -2.54, "lower_mark_eV": -4.1, "upper_mark_eV": -1.8}, "H 1s": {"electrons_per_atom": 1.4, "centre_eV": -4.66, "lower_mark_eV": -6.5, "upper_mark_eV": -3.0}}, "states_at_the_fermi_level_per_eV_per_atom": 0.068, "mean_states_per_eV_per_atom_in_ranges_from_the_fermi_level": {"−1.5 to 0 eV": 0.12, "−0.3 to 0 eV": 0.044, "0 to 0.3 eV": 0.064, "0 to 1.5 eV": 0.093}, "shares_at_the_fermi_level_percent": {"Pd 4d": 25, "H 1s": 13, "the rest": 61}, "states_at_the_fermi_level_per_eV_per_atom_of_its_element": {"Pd 4d": 0.086, "H 1s": 0.022}}, "ground_state": {"method": "r²SCAN", "program": "our DFT code", "energy_above_hull_meV_per_atom": 0, "magnetic_order": "none"}, "notes_on_the_results": {"notes": ["Within 1.5 eV of the Fermi level the density of states, per eV and atom and averaged over about 0.1 eV, is highest (0.22) at the lower end of that range. Within 1.5 eV of the Fermi level it is lowest (0.042) at −0.20 eV.", "The rest of the states lies in shells that aren't named, such as most elements' outer s, or in no orbital, as between the atoms. At the Fermi level it is so large that the named shells are a poor description. Most metals' empty p shells aren't projected on, so their neighbours' counts and shares take in part of that weight."]}, "run_times": {"this_property": ["Our DFT code, r²SCAN single point with density of states (5 atoms, 11×11×11 k-mesh, 19×19×19 k-mesh for the density of states): 15 s on 4 vCPUs (AMD EPYC)."]}}